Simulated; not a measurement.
{"formula": "MgCr5Se8", "space_group": "F-43m", "property": "phonon spectrum", "method": {"name": "harmonic phonons by finite displacements in r²SCAN", "program": "The DFT code for the forces and phonopy 4.13 for the interpolation, with our own scripts for the force constants and sums", "known_error": "In our tests on crystals that r²SCAN makes magnetic metals, the highest optical frequency at Γ, without any longitudinal shift, was typically 4% from the measured one and at worst 19% (12 crystals), but it gave a stable ferromagnet (hcp Co) a large imaginary mode in two programs."}, "notes": ["The force constants are from frozen waves at 3 distinct wavevectors, on a superlattice that is at least 15 Å across. The softest waves were calculated again with more k-points.", "The electrons are smeared by 0.15 eV, which weakens any anomaly that comes from the Fermi surface.", "The sums over the modes are given whether or not the crystal survives to each temperature, and leave out anharmonicity, thermal expansion, the electrons' part and the spins' part.", "The k-points can move a metal's low modes far: in our tests a denser mesh raised one by half in one metal, and made a large imaginary one real in another.", "An instability that the Fermi surface causes between the calculated wavevectors could be missed, as could a weak one to a uniform strain.", "The Debye temperature is that of a Debye spectrum with the same mean frequency, and can lie far from the usual one, which rests on the sound waves.", "The remaining notes are on the crystal's structure and ground state.", "Without a U, r²SCAN can turn an insulating sulfide or selenide with moments into a metal, as r²SCAN did GaV₄S₈ in our tests, though most such metals had no gap in HSE06 either.", "r²SCAN can give a metal moments that are too large, or that the real one lacks, and can choose the wrong order.", "r²SCAN's large moments on Cr made several metals' volumes over 5% too large in our tests."], "caution": "Some of these results are doubtful; see the notes after them.", "values": {"has_imaginary_modes": null, "highest_frequency_cm-1": 301, "optical_frequencies_at_gamma_cm-1": [91, 91, 91, 102, 102, 102, 116, 116, 120, 120, 120, 135, 135, 135, 142, 142, 167, 167, 167, 196, 218, 218, 218, 226, 226, 226, 230, 230, 230, 242, 242, 242, 271, 271, 271, 279, 296, 296, 296], "frequencies_at_zone_boundary_cm-1": {"L": [12, 12, 72, 72, 82, 100, 105, 105, 114, 115, 115, 124, 128, 128, 138, 138, 144, 148, 148, 150, 160, 160, 175, 193, 220, 220, 223, 226, 226, 230, 230, 234, 240, 240, 252, 254, 254, 265, 275, 294, 294, 301], "X": [53, 53, 68, 68, 85, 90, 102, 107, 107, 111, 123, 123, 133, 142, 143, 143, 143, 149, 149, 152, 157, 157, 174, 180, 217, 217, 218, 225, 233, 233, 236, 237, 248, 249, 250, 250, 254, 254, 261, 293, 293, 301]}, "dispersion_cm-1": {"(ζ, 0, 0)": {"ζ = 0": [0, 0, 0, 91, 91, 91, 102, 102, 102, 116, 116, 120, 120, 120, 135, 135, 135, 142, 142, 167, 167, 167, 196, 218, 218, 218, 226, 226, 226, 230, 230, 230, 242, 242, 242, 271, 271, 271, 279, 296, 296, 296], "ζ = 1/2*": [34, 34, 53, 81, 81, 87, 104, 104, 106, 112, 119, 122, 122, 132, 140, 141, 141, 143, 148, 158, 161, 161, 184, 199, 217, 223, 223, 223, 228, 231, 231, 234, 243, 244, 244, 264, 265, 265, 272, 295, 295, 298], "ζ = 1": [53, 53, 68, 68, 85, 90, 102, 107, 107, 111, 123, 123, 133, 142, 143, 143, 143, 149, 149, 152, 157, 157, 174, 180, 217, 217, 218, 225, 233, 233, 236, 237, 248, 249, 250, 250, 254, 254, 261, 293, 293, 301]}, "(ζ, ζ, 0)": {"ζ = 0": [0, 0, 0, 91, 91, 91, 102, 102, 102, 116, 116, 120, 120, 120, 135, 135, 135, 142, 142, 167, 167, 167, 196, 218, 218, 218, 226, 226, 226, 230, 230, 230, 242, 242, 242, 271, 271, 271, 279, 296, 296, 296], "ζ = 1/2*": [16, 51, 61, 71, 87, 92, 101, 104, 112, 113, 117, 124, 130, 136, 139, 141, 143, 145, 149, 150, 157, 160, 177, 192, 221, 221, 222, 223, 225, 231, 233, 235, 240, 244, 249, 254, 260, 264, 271, 294, 294, 300], "ζ = 1": [53, 53, 68, 68, 85, 90, 102, 107, 107, 111, 123, 123, 133, 142, 143, 143, 143, 149, 149, 152, 157, 157, 174, 180, 217, 217, 218, 225, 233, 233, 236, 237, 248, 249, 250, 250, 254, 254, 261, 293, 293, 301]}, "(ζ, ζ, ζ)": {"ζ = 0": [0, 0, 0, 91, 91, 91, 102, 102, 102, 116, 116, 120, 120, 120, 135, 135, 135, 142, 142, 167, 167, 167, 196, 218, 218, 218, 226, 226, 226, 230, 230, 230, 242, 242, 242, 271, 271, 271, 279, 296, 296, 296], "ζ = 1/4*": [11, 11, 60, 82, 82, 86, 104, 104, 110, 113, 113, 124, 124, 125, 138, 138, 139, 146, 146, 157, 163, 163, 186, 204, 219, 219, 225, 225, 227, 230, 230, 232, 241, 241, 246, 264, 264, 270, 276, 295, 295, 298], "ζ = 1/2": [12, 12, 72, 72, 82, 100, 105, 105, 114, 115, 115, 124, 128, 128, 138, 138, 144, 148, 148, 150, 160, 160, 175, 193, 220, 220, 223, 226, 226, 230, 230, 234, 240, 240, 252, 254, 254, 265, 275, 294, 294, 301]}}, "density_of_states": {"bin_width_cm-1": 20, "percent_of_modes": [1, 2, 2, 4, 6, 10, 10, 16, 3, 3, 4, 16, 11, 5, 6, 1]}, "mean_frequency_cm-1": 175, "mean_frequency_by_element_cm-1": {"Mg": 252, "Cr": 205, "Se": 147}, "debye_temperature_of_the_mean_frequency_K": 336, "widest_gap_cm-1": 14, "branch_groups": [{"branches": 39, "range_cm-1": [0, 279], "kinetic_energy_percent": {"Se": 59, "Cr": 38}}, {"branches": 3, "range_cm-1": [293, 301], "kinetic_energy_percent": {"Mg": 70, "Se": 27}}], "zero_point_energy_meV_per_atom": 32.6, "vibrational_free_energy_meV_per_atom": {"50 K": 32, "100 K": 28, "200 K": 10, "298 K": -20, "600 K": -152, "1000 K": -387}, "vibrational_entropy_J_per_K_mol_atoms": {"50 K": 3.6, "100 K": 11.0, "200 K": 24.0, "298 K": 33.0, "600 K": 49.8, "1000 K": 62.4}, "isochoric_heat_capacity_J_per_K_mol_atoms": {"50 K": 6.6, "100 K": 15.1, "200 K": 21.6, "298 K": 23.3, "600 K": 24.5, "1000 K": 24.8}, "isochoric_specific_heat_at_298_K_J_per_g_K": 0.356, "mean_on_site_force_constant_N_per_m": {"Mg": 99, "Cr": 141, "Se": 119}, "rms_displacement_along_one_axis_at_298_K_Å": null, "rms_displacement_along_one_axis_at_0_K_Å": null}, "structure": {"cell": {"a": 10.664}, "sites": [["Mg", "4a", 0, 0, 0], ["Cr", "4c", 0.25, 0.25, 0.25], ["Cr", "16e", 0.6252, 0.6252, 0.6252], ["Se", "16e", 0.3849, 0.3849, 0.3849], ["Se", "16e", 0.8628, 0.8628, 0.8628]], "relaxed_in": "r²SCAN", "starting_structure": "a calculated one from the Alexandria database"}, "ground_state": {"method": "r²SCAN", "program": "dft", "energy_above_hull_meV_per_atom": 30, "magnetic_order": "ferromagnetic"}, "notes_on_the_results": {"notes": ["No mode is imaginary at the wavevectors that were calculated. Between them the interpolation dips to 8i cm⁻¹ in a few modes, which is probably its own error.", "The zone's boundary is listed only where a wave doubles the cell. The softest mode there has 79% of its kinetic energy on Se and 20% on Cr, and moves the atoms mostly across the wavevector. Se moves furthest.", "The displacements are unsettled and may be far off, and the sums at 50 to 200 K are less sure than the rest, since they rest on the longest waves, which the interpolation makes too soft.", "A mode at Γ or on the zone's boundary is too soft, beside the calculation's noise, to be sure of its frequency or that it's real.", "The forces are those of its calculated ferromagnetic order at 0 K.", "The dispersion's lines are in the reciprocal axes of the conventional cell, and run from Γ up to the wave that doubles the primitive cell. A point with * is interpolated, which is least sure for the lowest branches, and can make a real mode imaginary. Here the interpolation may well make the lowest modes too soft.", "The remaining notes are on the crystal's structure and ground state.", "The gap depends on the magnetic order: on the k-points of the final runs in r²SCAN, an order with opposed spins at +12.7 meV per Cr has a gap of about 0.5 eV, where the given order has none.", "The Cr ions lie on a symmetry axis and, by a rough count from the net moment, may have their d level partly filled, and no run started from a Jahn–Teller distortion that alternates from ion to ion. So r²SCAN could have missed a gap that needs such a distortion, or an order of the orbitals or charges.", "The ground state's Fermi level lies about 0.3 eV below a gap of about 0.3 eV, with 1 hole between them for every 14 atoms."]}, "run_times": {"this_property": ["r²SCAN single point (14 atoms, 128 k-points, spin-polarised): 61 s on 4 vCPUs (AMD EPYC).", "r²SCAN single point, 36 runs (spin-polarised): from 36 s (14 atoms, 8×8×8 k-mesh) to 8.7 min (28 atoms, 256 k-points) on 16 vCPUs (AMD EPYC), summing to 2.3 h.", "phonopy, phonon spectrum and thermal properties from given force constants (14 atoms): 2 s on 4 vCPUs (Intel Xeon).", "phonopy, phonon density of states from given force constants (14 atoms): 1 s on 4 vCPUs (Intel Xeon).", "phonopy, phonon dispersion from given force constants (14 atoms): 1 s on 4 vCPUs (Intel Xeon).", "Together these used 37 vCPU-hours."]}}